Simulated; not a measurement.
{"material": "Fd-3m LaRh₂(100) on Pnma PtSi(011)", "family": "joints between two conductors", "design": {"substrate": "PtSi", "film": "LaRh2", "fit": 1}, "method": "One abrupt interface between two stoichiometric slabs in vacuum, at 0 K, with the film strained to the substrate. Indices are on the axes of each space group's standard setting. Each crystal was relaxed beforehand in r²SCAN+rVV10 in VASP. The learned potential PET-MAD ranked its faces and endings, and with D3 chose the arrangement, and but for magnetic metals and some other magnets set the film's thinning and inner displacements and each slab's far face, which DFT holds as they are. r²SCAN+rVV10 in our DFT code (PAW, 480 eV, dipole correction) relaxed up to 6 Å on each side of the interface, and the same atoms of each slab alone, for up to three pairs of endings. The values are those of the pair with the highest work of separation less the cost of its two cuts, which is the potential's less what the bare slabs gain in DFT.", "check_against_measurements": {"summary": "The works were compared with published values for 30 pairs. The 6 pairs of solid elements, whose values rest on estimated surface energies, were 0.27 J/m² off (root mean square), but the 24 of a metal on a carbide, nitride or boride, mostly measured as liquid drops and then raised by 28% (the median by which the solid metals' calculated surface energies exceed their liquids' measured surface tensions), were 1.3 J/m² too high on average, and their differences hardly beat predicting none (1.15 against 1.26 J/m²). The work functions of 41 faces, nearly all of elements, were 0.31 eV off, and 0.11 eV too low on average. Works between other compounds, and the distance, are unchecked. About a fifth of the library was added after this comparison: most of its magnets, ordered alloys and semimetals, every crystal of over 24 atoms, and those with Pr, Nd or a noble gas.", "properties": {"work of separation": {"bar": "missed, with an error in a change of 1.18 J/m², against a bar of 0.45 and 1.44 for predicting no change", "least_change_taken_as_resolved": "1.45 J/m²"}, "contact potential": {"bar": "missed, with an error in a change of 0.41 eV, against a bar of 0.30 and 0.82 for predicting no change", "least_change_taken_as_resolved": "0.45 eV"}}}, "warnings": ["Nothing tests how far the two crystals would react in time, or whether this interface could be grown. Other faces, endings or oxygen contents can give very different values."], "caution": "Some of these results are doubtful; see the notes after them.", "substrate": {"formula": "PtSi", "space_group": "Pnma", "lattice_lengths_A": [5.611, 3.606, 5.932], "face": "(011)", "cells_in_the_ending": 1, "outer_planes_before_relaxing": "Si₂, Pt₂ at 0.9 Å, Pt₂ at 1.2 Å, Si₂ at 2.1 Å", "on_the_relaxed_bare_face": "each element's outermost atom lies at a depth of 0.0 Å for Si and 1.0 Å for Pt", "bare_work_function_eV": 5.02}, "film": {"formula": "LaRh2", "space_group": "Fd-3m", "lattice_lengths_A": [7.628, 7.628, 7.628], "face": "(100)", "cells_in_the_ending": 1, "outer_planes_before_relaxing": "Rh, La at 1.0 Å, Rh₂ at 1.9 Å, La at 2.9 Å (the cut goes through a plane of Rh₂, and leaves it partly filled, with Rh)", "on_the_relaxed_bare_face": "each element's outermost atom lies at a depth of 0.0 Å for Rh and 0.1 Å for La", "note": "The lattice lengths are the unstrained crystal's, and the bare levels the strained film's.", "bare_work_function_eV": 3.26}, "fit": "4 cells of LaRh₂(100) on 3 of PtSi(011), with [011] along [100], in 116.8 Å² and 180 atoms; the film is strained by +4.0% and −3.5% in the plane and +0.0% along its normal", "values": {"work_of_separation_J_per_m2": 3.41, "shortest_distance_across_A": 2.28, "contact_potential_eV": -1.76}, "standard_errors": {"work_of_separation_J_per_m2": 0.14, "contact_potential_eV": 0.38}, "definitions": {"work_of_separation_J_per_m2": "The energy to part the interface into two relaxed slabs, with the film still strained.", "shortest_distance_across_A": "The shortest distance between an atom of the substrate and one of the film.", "contact_potential_eV": "The film's work function less the substrate's, on the bare faces that join.", "standard_errors": "Rough allowances for tied endings, a field in a slab, charge in r²SCAN's bands or a semimetal's gap on the k-mesh. They aren't statistical, and leave out the method's own error."}, "search": ["the learned potential PET-MAD, with D3's dispersion, relaxed 30 placings of 3 pairs of endings, and has a work of separation of 3.60 J/m² for this one", "PtSi ends, before relaxing and in one cell of its face, in Si₂, Pt₂ at 0.9 Å, Pt₂ at 1.2 Å, Si₂ at 2.1 Å", "LaRh₂ ends, before relaxing and in one cell of its face, in Rh, La at 1.0 Å, Rh₂ at 1.9 Å, La at 2.9 Å (the cut goes through a plane of Rh₂, and leaves it partly filled, with Rh)"], "other_endings": ["in the same DFT with LaRh₂ ending in La, Rh₂ at 1.0 Å, La at 1.9 Å, Rh₂ at 2.9 Å, which ranks 0.09 J/m² behind: contact potential −2.52 eV and work of separation 3.13 J/m², with a bare work function of 2.49 eV for LaRh₂ and Rh–Si nearest across (its joined cell's furthest atom, of La, moved 0.77 Å; less sure, for a rearranged bare slab)", "in the same DFT with LaRh₂ ending in Rh₂, La at 1.0 Å, Rh₂ at 1.9 Å, La at 2.9 Å, which ranks 0.14 J/m² behind: contact potential −1.02 eV and work of separation 3.10 J/m², with a bare work function of 4.00 eV for LaRh₂ and Rh–Si nearest across (its joined cell's furthest atom, of La, moved 0.76 Å)", "another pair of endings ties with the first, in this ranking or in the potential's alone, so its values could have come first"], "bonding": "shortest distance across 2.28 Å (Rh–Si, the film's atom first); contacts within 1.17 times their covalent radii and 0.7 Å of both atoms' shortest: Rh–Si 14.5 per nm² at 2.28–2.58 Å, Rh–Pt 7.7 per nm² at 2.65–2.98 Å, La–Pt 7.7 per nm² at 3.02–3.41 Å, La–Si 3.4 per nm² at 3.08–3.60 Å", "structure": {"cell_A": [[5.611, 0.0, 0.0], [0.0, 20.825, 0.0], [0.0, 0.0, 38.4]], "symbols": "Si Si Pt Pt Pt Pt Si Si Si Si Pt Pt Pt Pt Si Si Si Si Pt Pt Pt Pt Si Si Si Si Pt Pt Pt Pt Si Si Si Si Pt Pt Pt Pt Si Si Si Si Pt Pt Pt Pt Si Si Si Si Pt Pt Pt Pt Si Si Si Si Pt Pt Pt Pt Si Si Si Si Pt Pt Pt Pt Si Si Si Si Pt Pt Pt Pt Si Si Si Si Pt Pt Pt Pt Si Si Si Si Pt Pt Pt Pt Si Si Rh La Rh Rh La Rh Rh La Rh Rh La Rh Rh La Rh Rh La Rh Rh La Rh Rh La Rh Rh La Rh Rh La Rh Rh La Rh Rh La Rh Rh La Rh Rh La Rh Rh La Rh Rh La Rh Rh La Rh Rh La Rh Rh La Rh Rh La Rh Rh La Rh Rh La Rh Rh La Rh Rh La Rh Rh La Rh Rh La Rh Rh La Rh Rh La Rh", "substrate_atoms": 96, "positions_from_the_learned_potential_A": [[4.64, 3.05, 6.88], [3.78, 6.52, 6.88], [2.8, 1.65, 7.69], [5.61, 5.12, 7.7], [2.85, 4.51, 7.93], [5.57, 1.03, 7.93], [1.01, 3.09, 8.66], [1.79, 6.56, 8.66], [4.58, 4.79, 9.81], [3.84, 1.32, 9.81], [2.81, 3.37, 10.68], [5.61, 6.84, 10.68], [2.78, 6.26, 10.94], [0.02, 2.78, 10.94], [0.99, 4.84, 11.82], [1.81, 1.37, 11.82], [4.64, 6.56, 12.88], [3.85, 3.06, 12.88], [2.81, 5.15, 13.62], [5.58, 1.72, 13.93], [2.79, 1.05, 13.9], [5.6, 4.6, 14.05], [1.11, 6.61, 14.85], [1.79, 3.12, 14.74], [4.81, 1.47, 16.25], [3.75, 4.71, 15.9], [2.9, 20.8, 16.58], [0.07, 3.01, 17.92], [2.76, 2.77, 16.79], [5.55, 5.9, 16.75], [1.41, 1.05, 18.26], [1.72, 4.78, 17.99], [4.64, 9.99, 6.88], [3.78, 13.47, 6.88], [2.8, 8.59, 7.69], [5.61, 12.06, 7.7], [2.85, 11.45, 7.93], [5.57, 7.98, 7.93], [1.01, 10.03, 8.66], [1.79, 13.5, 8.66], [4.58, 11.73, 9.81], [3.84, 8.26, 9.81], [2.81, 10.31, 10.68], [5.61, 13.78, 10.68], [2.78, 13.2, 10.94], [0.02, 9.73, 10.94], [0.99, 11.78, 11.82], [1.81, 8.31, 11.82], [4.61, 13.49, 12.88], [3.82, 10.02, 12.88], [2.85, 12.07, 13.78], [0.03, 8.61, 13.74], [2.85, 8.02, 14.02], [0.05, 11.48, 13.95], [0.98, 13.54, 14.87], [1.86, 10.06, 14.95], [4.61, 8.14, 16.02], [3.86, 11.61, 16.0], [2.7, 6.82, 16.79], [0.03, 10.23, 16.51], [2.76, 9.76, 17.19], [0.16, 13.17, 17.16], [1.42, 8.11, 18.49], [1.99, 11.84, 18.19], [4.64, 16.93, 6.88], [3.78, 20.41, 6.88], [2.8, 15.53, 7.69], [5.61, 19.0, 7.7], [2.85, 18.39, 7.93], [5.57, 14.92, 7.93], [1.01, 16.97, 8.66], [1.79, 20.44, 8.66], [4.58, 18.67, 9.81], [3.84, 15.2, 9.81], [2.81, 17.25, 10.68], [5.61, 20.72, 10.68], [2.78, 20.14, 10.94], [0.02, 16.67, 10.94], [0.99, 18.73, 11.82], [1.81, 15.25, 11.82], [4.63, 20.47, 12.92], [3.8, 16.99, 12.89], [2.81, 19.04, 13.79], [5.58, 15.55, 13.74], [2.79, 15.01, 13.92], [5.61, 18.46, 13.98], [1.01, 20.51, 14.95], [1.73, 17.02, 14.89], [4.75, 15.16, 16.07], [3.73, 18.63, 16.08], [2.88, 13.71, 16.35], [5.6, 17.3, 16.67], [2.73, 16.46, 16.96], [0.13, 20.07, 17.14], [1.75, 14.68, 18.31], [1.3, 18.33, 18.46], [4.55, 17.7, 31.52], [1.72, 18.68, 31.16], [3.12, 16.12, 29.99], [0.33, 16.11, 29.98], [4.53, 18.85, 29.14], [1.73, 14.75, 28.16], [1.73, 17.38, 28.16], [4.53, 16.17, 27.15], [0.33, 18.68, 26.23], [3.13, 18.68, 26.22], [1.73, 16.07, 25.31], [4.54, 17.37, 24.32], [4.54, 14.77, 24.31], [1.8, 18.74, 23.24], [3.23, 16.09, 22.41], [0.39, 16.13, 22.4], [4.65, 18.69, 21.39], [1.82, 14.79, 20.61], [1.85, 17.45, 20.54], [4.7, 16.0, 19.41], [3.67, 13.4, 18.93], [4.55, 12.49, 31.52], [1.72, 13.47, 31.16], [3.12, 10.91, 29.99], [0.33, 10.9, 29.98], [4.53, 13.64, 29.14], [1.73, 9.55, 28.16], [1.73, 12.17, 28.16], [4.53, 10.96, 27.15], [0.33, 13.47, 26.23], [3.13, 13.47, 26.22], [1.73, 10.87, 25.31], [4.54, 12.17, 24.32], [4.54, 9.57, 24.31], [1.79, 13.46, 23.42], [3.17, 10.87, 22.4], [0.43, 10.83, 22.39], [4.64, 13.48, 21.66], [2.27, 9.66, 20.05], [1.83, 12.2, 20.55], [4.91, 10.92, 19.45], [4.75, 8.22, 18.42], [4.55, 7.29, 31.52], [1.72, 8.26, 31.16], [3.12, 5.7, 29.99], [0.33, 5.7, 29.98], [4.53, 8.43, 29.14], [1.73, 4.34, 28.16], [1.73, 6.97, 28.16], [4.53, 5.76, 27.15], [0.33, 8.27, 26.23], [3.13, 8.27, 26.22], [1.73, 5.66, 25.31], [4.54, 6.96, 24.32], [4.54, 4.36, 24.31], [1.77, 8.31, 23.35], [3.03, 5.67, 22.4], [0.26, 5.69, 22.44], [4.57, 8.34, 21.59], [1.43, 4.57, 20.37], [1.6, 7.16, 20.69], [4.33, 5.73, 19.53], [3.37, 3.25, 19.3], [4.55, 2.08, 31.52], [1.72, 3.06, 31.16], [3.12, 0.5, 29.99], [0.33, 0.49, 29.98], [4.53, 3.23, 29.14], [1.73, 19.96, 28.16], [1.73, 1.76, 28.16], [4.53, 0.55, 27.15], [0.33, 3.06, 26.23], [3.13, 3.06, 26.22], [1.73, 0.45, 25.31], [4.54, 1.75, 24.32], [4.54, 19.98, 24.31], [1.81, 3.07, 23.36], [3.0, 0.44, 22.36], [0.25, 0.38, 22.34], [4.65, 3.07, 21.64], [1.57, 20.14, 20.06], [1.51, 1.91, 20.56], [4.21, 0.54, 19.52], [3.62, 18.68, 18.51]], "relaxed_positions_A": [[4.64, 3.05, 6.88], [3.78, 6.52, 6.88], [2.8, 1.65, 7.69], [5.61, 5.12, 7.7], [2.85, 4.51, 7.93], [5.57, 1.03, 7.93], [1.01, 3.09, 8.66], [1.79, 6.56, 8.66], [4.58, 4.79, 9.81], [3.84, 1.32, 9.81], [2.81, 3.37, 10.68], [5.61, 6.84, 10.68], [2.78, 6.26, 10.94], [0.02, 2.78, 10.94], [0.99, 4.84, 11.82], [1.81, 1.37, 11.82], [4.66, 6.59, 12.9], [3.83, 3.09, 12.89], [2.84, 5.16, 13.69], [5.57, 1.7, 13.88], [2.77, 1.08, 13.91], [5.63, 4.61, 14.04], [1.13, 6.65, 14.86], [1.76, 3.13, 14.81], [4.75, 1.38, 16.18], [3.9, 4.65, 16.01], [2.85, 20.77, 16.58], [0.04, 3.13, 17.62], [2.76, 2.75, 16.84], [5.69, 5.95, 16.81], [1.32, 1.13, 18.2], [1.8, 4.76, 18.11], [4.64, 9.99, 6.88], [3.78, 13.47, 6.88], [2.8, 8.59, 7.69], [5.61, 12.06, 7.7], [2.85, 11.45, 7.93], [5.57, 7.98, 7.93], [1.01, 10.03, 8.66], [1.79, 13.5, 8.66], [4.58, 11.73, 9.81], [3.84, 8.26, 9.81], [2.81, 10.31, 10.68], [5.61, 13.78, 10.68], [2.78, 13.2, 10.94], [0.02, 9.73, 10.94], [0.99, 11.78, 11.82], [1.81, 8.31, 11.82], [4.62, 13.51, 12.89], [3.84, 10.05, 12.89], [2.88, 12.09, 13.78], [0.05, 8.65, 13.78], [2.87, 8.03, 13.99], [0.08, 11.52, 13.99], [0.97, 13.57, 14.91], [1.91, 10.08, 14.94], [4.77, 8.17, 16.13], [3.93, 11.67, 16.06], [2.87, 6.75, 16.76], [0.17, 10.32, 16.6], [2.95, 9.68, 17.12], [0.15, 13.19, 17.2], [2.01, 8.08, 18.63], [1.76, 11.63, 18.29], [4.64, 16.93, 6.88], [3.78, 20.41, 6.88], [2.8, 15.53, 7.69], [5.61, 19.0, 7.7], [2.85, 18.39, 7.93], [5.57, 14.92, 7.93], [1.01, 16.97, 8.66], [1.79, 20.44, 8.66], [4.58, 18.67, 9.81], [3.84, 15.2, 9.81], [2.81, 17.25, 10.68], [5.61, 20.72, 10.68], [2.78, 20.14, 10.94], [0.02, 16.67, 10.94], [0.99, 18.73, 11.82], [1.81, 15.25, 11.82], [4.61, 20.47, 12.92], [3.79, 17.0, 12.9], [2.82, 19.05, 13.77], [5.57, 15.57, 13.77], [2.77, 15.02, 13.92], [5.61, 18.46, 13.99], [1.0, 20.49, 14.95], [1.73, 17.03, 14.92], [4.74, 15.17, 16.12], [3.71, 18.62, 16.08], [2.87, 13.74, 16.37], [5.57, 17.31, 16.72], [2.69, 16.52, 17.0], [0.07, 20.08, 17.14], [1.71, 14.69, 18.33], [1.26, 18.39, 18.47], [4.43, 17.84, 31.52], [1.59, 18.82, 31.16], [3.0, 16.26, 29.99], [0.2, 16.25, 29.98], [4.4, 18.99, 29.14], [1.6, 14.9, 28.16], [1.6, 17.52, 28.16], [4.4, 16.31, 27.16], [0.2, 18.82, 26.23], [3.0, 18.82, 26.22], [1.6, 16.22, 25.31], [4.41, 17.52, 24.32], [4.41, 14.92, 24.31], [1.68, 18.91, 23.28], [3.13, 16.24, 22.42], [0.33, 16.28, 22.46], [4.57, 18.83, 21.43], [1.75, 14.99, 20.59], [1.78, 17.6, 20.58], [4.62, 16.08, 19.47], [3.58, 13.36, 18.92], [4.43, 12.64, 31.52], [1.59, 13.61, 31.16], [3.0, 11.05, 29.99], [0.2, 11.05, 29.98], [4.4, 13.78, 29.14], [1.6, 9.69, 28.16], [1.6, 12.32, 28.16], [4.4, 11.11, 27.16], [0.2, 13.62, 26.23], [3.0, 13.62, 26.22], [1.6, 11.01, 25.31], [4.41, 12.31, 24.32], [4.41, 9.71, 24.31], [1.69, 13.6, 23.44], [3.0, 11.01, 22.35], [0.23, 11.0, 22.38], [4.58, 13.61, 21.68], [1.6, 9.87, 20.17], [1.63, 12.43, 20.55], [4.58, 10.99, 19.53], [5.32, 8.36, 18.54], [4.43, 7.43, 31.52], [1.59, 8.41, 31.16], [3.0, 5.85, 29.99], [0.2, 5.84, 29.98], [4.4, 8.58, 29.14], [1.6, 4.48, 28.16], [1.6, 7.11, 28.16], [4.4, 5.9, 27.16], [0.2, 8.41, 26.23], [3.0, 8.41, 26.22], [1.6, 5.8, 25.31], [4.41, 7.1, 24.32], [4.41, 4.5, 24.31], [1.53, 8.47, 23.36], [2.95, 5.81, 22.45], [0.18, 5.78, 22.48], [4.26, 8.45, 21.58], [1.54, 4.63, 20.51], [1.51, 7.23, 20.69], [4.52, 5.88, 19.59], [3.54, 3.45, 19.28], [4.43, 2.22, 31.52], [1.59, 3.2, 31.16], [3.0, 0.64, 29.99], [0.2, 0.63, 29.98], [4.4, 3.37, 29.14], [1.6, 20.1, 28.16], [1.6, 1.9, 28.16], [4.4, 0.7, 27.16], [0.2, 3.2, 26.23], [3.0, 3.2, 26.22], [1.6, 0.6, 25.31], [4.41, 1.9, 24.32], [4.41, 20.12, 24.31], [1.65, 3.15, 23.43], [2.94, 0.6, 22.31], [0.16, 0.56, 22.27], [4.49, 3.2, 21.7], [1.53, 20.25, 20.05], [1.46, 2.05, 20.4], [4.16, 0.7, 19.48], [3.55, 18.79, 18.56]], "largest_force_eV_per_A": 0.045}, "notes_on_the_results": {"warnings": ["The joined cell has rearranged, moving an atom of Si in PtSi by 1.3 Å and an atom of Rh in LaRh₂ by 2.3 Å, and another search could end elsewhere.", "The crystals have begun to react or mix, and the values include that. These atoms have lost at least half of their shortest bonds to their own crystal, and are bonded to the other: 1 Si of PtSi (from Pt to Rh).", "Alone, the slab of LaRh₂ has rearranged, moving an atom of Rh by 2.5 Å, much as in the joined cell. Its bare levels are that slab's, and the work is measured against it."]}, "run_times": ["structure search with the learned potential PET-MAD and D3 (180 atoms): 310 s on 16 vCPUs (Intel Xeon).", "r²SCAN+rVV10 relaxation of a slab in our DFT code, 7 runs (84 to 180 atoms): 180 to 2,836 s each on 16 vCPUs (AMD EPYC).", "r²SCAN+rVV10 single point of a slab in our DFT code, 3 runs (180 atoms): 244 to 518 s each on 60 vCPUs (AMD EPYC, Intel Xeon).", "r²SCAN+rVV10 single point of a slab in our DFT code, 4 runs (84 to 96 atoms): 56 to 215 s each on 16 vCPUs (AMD EPYC)."]}